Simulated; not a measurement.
{"formula": "GaCrTeO6", "space_group": "P4_2nm", "property": "refractive index and optical absorption", "method": {"name": "r²SCAN+U by independent particles, moved to HSE06's gap, without excitons, local fields, phonons or spin–orbit coupling", "program": "dft", "known_error": "We have no test on magnets, and in our tests on 54 other crystals with direct gaps over 1.2 eV, it missed the refractive index measured below the gap by 3% on average."}, "notes": ["In a magnet one shift for all transitions is crude, and those within an ion's own shell, which colour many such crystals, are missing. If p, d or f levels of Te form a band edge, spin–orbit coupling mixes them, which can brighten a weak or forbidden transition, though not one that parity forbids, and can shrink the spread between polarisations.", "The onsets share the error of HSE06's gap. In our tests on 44 magnetic insulators of 3d metals, HSE06 missed the measured gap, mostly an edge of absorption, by 0.7 eV on average, and was usually too wide.", "The remaining notes are on the crystal's structure and ground state.", "In our tests on oxides, the gap in r²SCAN with a U missed measured ones by 0.5 eV on average, and was about as often too wide as too narrow.", "r²SCAN+U can choose the wrong magnetic order, or give one to a crystal that really has none."], "caution": "Some of these results are doubtful; see the notes after them.", "structure": {"cell": {"a": 4.556, "c": 9.022}, "sites": [["Ga", "2a", 0, 0, 0], ["Cr", "2a", 0, 0, 0.331], ["Te", "2a", 0, 0, 0.6658], ["O", "4c", 0.1925, 0.1925, 0.829], ["O", "4c", 0.1932, 0.1932, 0.5026], ["O", "4c", 0.1992, 0.1992, 0.1644]], "relaxed_in": "r²SCAN+U (U = 1 eV on Cr)", "starting_structure": "a calculated one from the Alexandria database"}, "values": {"refractive_index_at_long_wavelengths": 2.02, "electronic_permittivity": 4.09, "refractive_index_at_589_nm": 2.07, "refractive_index_at_589_nm_by_polarisation": {"across c": 2.02, "along c": 2.15}, "birefringence_at_long_wavelengths": 0.122, "birefringence_at_589_nm": 0.127, "abbe_number": 34, "onset_of_direct_absorption_at_1_per_μm_eV": 4.27, "onset_above_band_gap_eV": 0.7, "onset_of_direct_absorption_at_10_per_μm_eV": 5.05, "direct_absorption_at_589_nm_per_μm": 0, "efficiency_of_an_ideal_solar_cell_0.5_μm_thick_by_direct_absorption_percent": 0.0}, "ground_state": {"method": "r²SCAN+U", "program": "dft", "energy_above_hull_meV_per_atom": 0, "magnetic_order": "antiferromagnetic"}, "notes_on_the_results": {"notes": ["Every transition is moved up by 1.30 eV, which makes the least direct gap 3.73 eV, as in HSE06. The band gap in HSE06 is 3.57 eV, and without phonons nothing is absorbed between the two.", "The transition across r²SCAN+U's least direct gap is forbidden or nearly so: its Kane energy 2|p|²/m is under 0.01 eV. The first transition at that point whose mean Kane energy is 1 eV or more lies 1.11 eV higher.", "Direct absorption that is under 1 per μm, but can still matter in a thick piece, begins at the least direct gap of 3.73 eV.", "Some polarisation reaches 1 per μm at 4.18 eV, and at 4.39 eV all of them do, a spread of 0.22 eV. By axis, it is first reached at 4.18 eV across c and 4.39 eV along c.", "Up to 11 eV, the mean ε₂, smoothed, has peaks of 3.9 at 6.6 eV and 4.1 at 7.5 eV.", "The order of its spins splits polarisations that the given structure makes alike, so the spread of the onsets is unsure, and the birefringence may owe something to that order."]}, "run_times": {"this_property": ["HSE06 single point with band energies (36 atoms, 45 k-points, bands at 9 k-points, spin-polarised): 3.2 min on 32 vCPUs (AMD EPYC).", "r²SCAN+U single point with independent-particle optics, 2 runs (36 atoms, 96 k-points, spin-polarised): 72 s (1 k-point for the optics, 68 empty bands) and 42 min (110 empty bands) on 16 vCPUs (AMD EPYC).", "Together these used 13 vCPU-hours."]}}